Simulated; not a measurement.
{"property": "hyperfine couplings of a paramagnetic defect, as ESR and ENDOR would see them", "host": "wurtzite AlN", "formula": "AlN", "defect": "C on a site of N next to Mg on a site of Al", "symbol": "C_N–Mg_Al", "charge": -1, "spin_S": "1/2", "method": "Every coupling is calculated by DFT, and not measured, in the plane-wave PAW program VASP 6.6.1 (a patched build), with the tensors as in Szász, Hornos, Marsman and Gali (Phys. Rev. B 88, 075202). Each is under its method's name: the screened hybrid HSE06; DD-PBE0, an unscreened hybrid with a share of 1/ε∞ = 0.236 of exact exchange (with ε∞ from r²SCAN in our DFT code); the meta-GGA r²SCAN; or the GGA PBEsol. With less exact exchange a trapped carrier tends to spread further. The cell has 160 sites, on r²SCAN's lattice from our DFT code, with the Γ point alone, a cutoff of 405 eV and the PAW files Al_GW, C, Mg_pv and N. The starting structure and the spin came from an earlier search over sites, shapes and spins, in r²SCAN and HSE06 in our DFT code. HSE06 relaxed it at that spin, aiming at forces under 0.05 eV/Å. Each method was then made self-consistent at that one structure and spin, from HSE06's orbitals. To show the one k-point's error, which is probably smaller in the hybrids, PBEsol was also run on a 2×2×2 Monkhorst–Pack mesh. The contact term includes VASP's perturbative term for the core's polarisation at C and N, which VASP finds with a GGA's potential in every method. It leaves out the frozen core's polarisation at Al and Mg. The calculation is scalar-relativistic, with no spin–orbit coupling, and so has no g shift and no orbital term. It has no vibrations either. Nuclear spins, moments and abundances are from EasySpin's table, after Stone (IAEA INDC(NDS)-0658 and 0650).", "lab_check": "For nuclei other than transition-metal guests' own, the method passed its check against 73 measured couplings of 45 centres: HSE06's median error in a coupling's size was 7%, with 65 within 30%. DD-PBE0's was 7%, r²SCAN's 10% and PBEsol's 19%. HSE06's median error in 16 measured quadrupole couplings' sizes was 8%, and 58 of 71 centres had the point group of their source's model. Signs weren't checked, and many of the measured values were read from abstracts or from others' tables. Another 8 measured centres have no finished calculation.", "known_error": "In tests in HSE06 on a few centres, the largest coupling of the atom with the most spin changed by up to 7% in a cell twice as large (5 centres, in SiC, AlN, Si₃N₄ and HfO₂), by up to 3% with a higher cutoff and finer grids (9 centres), and by under 1% when relaxed further (10). In the first two of those tests, weaker couplings changed by up to 11% and 6%. All of those were at the Γ point. For five more centres in smaller cells of InGaZnO₄, In₂O₃ and ZnO, three of them at a mean-value point, the higher cutoff and finer grids changed none by over 4%. In narrower gaps the spin reaches further, and the errors are larger: for Se⁺ in Si, in PBEsol, 512 sites on a mesh changed the nearest Si's coupling by about 20%, and a weaker one by over a factor of two. Each PAW file was tested on a few small radicals or free ions, against all-electron X2C in PySCF in the same functional, with the coupling's operator by our own code. Each isotope below has VASP's error in a for the worst test with s-like spin, and for the worst with pure p or d spin, whose a comes from polarisation alone, where there was such a test. Those errors are percentages of the all-electron HSE06 value, and a positive one lies on the side away from zero. With p or d spin, much of r²SCAN's and PBEsol's difference from HSE06 in a is this error in the core's treatment, so b and the atoms' spins compare the functionals more fairly. The field gradients weren't tested in that way. Quadrupole couplings of B, Zn, Ga, Ge and In may be somewhat off. Searching 61 defects again, with three times the random moves, found a lower state at 7 of their 183 stable charges (4%).", "definitions": "Couplings are for H = S·A·I, with the state's whole spin S, and include the sign of the isotope's magnetic moment. The isotropic part a is the contact term. The axial part b is half of the dipolar principal value of largest size, so an axial tensor has a + 2b along its axis and a − b across it. At g = 2, 28.0 MHz splits a line by 1 mT. Vzz is the electric field gradient's principal value of largest size, and η is |Vxx − Vyy|/|Vzz|. In the methods other than HSE06, b and Vzz are from the principal values whose axes lie nearest to HSE06's. An atom's spin is the net spin, in electrons, of all the space that is nearer to it than to any other atom, so a vacancy's is shared among its neighbours. The parts by angular momentum are those within its PAW sphere, which misses much of a diffuse orbital and can take in some of a neighbour's. Places are in Å from the defect's middle. They and the axes are in the Cartesian frame of the primitive cell below. A small v is a vacancy.", "notes": ["The quadrupole coupling of Al may be somewhat too small, through its PAW file."], "structure_in_HSE06": {"in_words": "One C lies on a 4-fold site of N, with 3 Al at 1.91 Å and 1 Mg at 2.16 Å. One Mg lies on a 4-fold site of Al, with 3 N at 2.01 to 2.02 Å and 1 C at 2.16 Å. Those two atoms are 2.16 Å apart.", "atoms_as_element_x_y_z_spin": ["C 0.00 0.00 1.08 0.68", "Mg 0.00 0.00 -1.08 0.08", "Al -1.62 0.94 1.48 0.01", "Al 1.62 0.94 1.47 0.01", "Al 0.00 -1.87 1.47 0.01", "N -1.67 0.97 -1.64 0.02", "N 1.67 0.97 -1.64 0.02", "N 0.00 -1.94 -1.64 0.02"]}, "spin_on_all_atoms_by_element": {"HSE06": {"Al": 0.05, "C": 0.68, "Mg": 0.08, "N": 0.19}, "DD-PBE0": {"Al": 0.05, "C": 0.67, "Mg": 0.08, "N": 0.19}, "r²SCAN": {"Al": 0.04, "C": 0.67, "Mg": 0.08, "N": 0.21}, "PBEsol": {"Al": 0.06, "C": 0.61, "Mg": 0.07, "N": 0.25}, "PBEsol on the mesh": {"Al": 0.06, "C": 0.61, "Mg": 0.07, "N": 0.25}}, "isotopes": {"¹³C": {"I": "1/2", "γ/2π_MHz/T": 10.708, "natural_abundance_percent": 1.07, "tests_on_radicals": {"with s-like spin": {"all_electron_a_in_HSE06_MHz": 288, "VASP's_error_percent": {"HSE06": 1, "r²SCAN": 9, "PBEsol": 5}}, "with pure p spin": {"all_electron_a_in_HSE06_MHz": 83.2, "VASP's_error_percent": {"HSE06": 5, "r²SCAN": 40, "PBEsol": 19}}, "VASP's_error_in_b_in_HSE06_percent": 3}}, "²⁵Mg": {"I": "5/2", "γ/2π_MHz/T": -2.608, "Q_barn": 0.199, "natural_abundance_percent": 10.0, "tests_on_radicals": {"with s-like spin": {"all_electron_a_in_HSE06_MHz": -177, "VASP's_error_percent": {"HSE06": 0, "r²SCAN": -6, "PBEsol": 0}}, "VASP's_error_in_b_in_HSE06_percent": 1}}, "²⁷Al": {"I": "5/2", "γ/2π_MHz/T": 11.103, "Q_barn": 0.1466, "natural_abundance_percent": 100.0, "tests_on_radicals": {"with s-like spin": {"all_electron_a_in_HSE06_MHz": 640, "VASP's_error_percent": {"HSE06": -1, "r²SCAN": -5, "PBEsol": 0}}, "with pure p spin": {"all_electron_a_in_HSE06_MHz": -118, "VASP's_error_percent": {"HSE06": 4, "r²SCAN": 11, "PBEsol": -4}}, "VASP's_error_in_b_in_HSE06_percent": 0}}, "¹⁴N": {"I": "1", "γ/2π_MHz/T": 3.078, "Q_barn": 0.02044, "natural_abundance_percent": 99.632, "tests_on_radicals": {"with s-like spin": {"all_electron_a_in_HSE06_MHz": 127, "VASP's_error_percent": {"HSE06": 2, "r²SCAN": 13, "PBEsol": 5}}, "with pure p spin": {"all_electron_a_in_HSE06_MHz": 26.2, "VASP's_error_percent": {"HSE06": 6, "r²SCAN": 67, "PBEsol": 22}}, "VASP's_error_in_b_in_HSE06_percent": 3}}}, "about_the_shells": "No symmetry was imposed on the runs. The approximate point group has those of the crystal's operations that keep the nearby atoms within 0.07 Å (0.2 Å in a flexible network, if its bonds match), and the main spins and their couplings within 15%, in HSE06 or on a mesh if one was run. Spins and tensors are averaged over it, since the supercell and its k-point often have less symmetry than the defect. Where they split like nuclei by more than that, the group found is too low. A shell is the nuclei of one element that lie about as far from the defect's middle and whose principal values match within about 5% of the largest, by symmetry or by chance. Its values are their mean, and its place, neighbours and axis are those of one of them. Only the defect's own atoms, those with the most spin and the most strongly coupled are given, and none that lies nearly as close to the defect's image in the next cell. The values are for one frozen structure, whose spin can be gathered on fewer atoms than ESR finds. A real centre that hops or tunnels between like distortions shows their average, and one on another of the host's sites may differ.", "approximate_point_group": "C3v", "shells": [{"nucleus": "¹³C", "count": 1, "role": "the defect's own and the one with the most spin in HSE06", "place_Å": "0.00 0.00 1.08", "neighbours": "3 Al at 1.91 Å and 1 Mg at 2.16 Å", "spin_on_each_atom": {"HSE06": 0.675, "DD-PBE0": 0.674, "r²SCAN": 0.67, "PBEsol": 0.612, "PBEsol on the mesh": 0.613}, "spin_in_its_sphere_in_HSE06": {"s": 0.016, "p": 0.331}, "isotropic_a_MHz": {"HSE06": 28.1, "DD-PBE0": 26.9, "r²SCAN": 75.4, "PBEsol": 29.1, "PBEsol on the mesh": 30.0}, "core's_part_of_a_in_HSE06_MHz": -66.1, "axial_b_MHz": {"HSE06": 59.2, "DD-PBE0": 59.2, "r²SCAN": 60.1, "PBEsol": 53.4, "PBEsol on the mesh": 53.5}, "principal_values_in_HSE06_MHz": [146, -31.1, -31.1], "axis_of_b_in_HSE06": "0.00 0.00 1.00"}, {"nucleus": "²⁵Mg", "count": 1, "role": "the defect's own", "place_Å": "0.00 0.00 -1.08", "from_the_nearest_atom_with_the_most_spin_Å": 2.16, "neighbours": "3 N at 2.01 to 2.02 Å and 1 C at 2.16 Å", "spin_on_each_atom": {"HSE06": 0.083, "DD-PBE0": 0.082, "r²SCAN": 0.08, "PBEsol": 0.075, "PBEsol on the mesh": 0.075}, "spin_in_its_sphere_in_HSE06": {"s": 0.006, "p": 0.019, "d": 0.007}, "isotropic_a_MHz": {"HSE06": -13.7, "DD-PBE0": -13.7, "r²SCAN": -12.6, "PBEsol": -10.4, "PBEsol on the mesh": -10.4}, "axial_b_MHz": {"HSE06": -3.74, "DD-PBE0": -3.72, "r²SCAN": -3.83, "PBEsol": -3.46, "PBEsol on the mesh": -3.45}, "principal_values_in_HSE06_MHz": [-21.2, -10.0, -10.0], "axis_of_b_in_HSE06": "0.00 0.00 1.00", "quadrupole_coupling_eQVzz/h_MHz": {"HSE06": 14.1, "DD-PBE0": 14.0, "r²SCAN": 14.0, "PBEsol": 12.7, "PBEsol on the mesh": 12.7}, "η_in_HSE06": 0.0}, {"nucleus": "²⁷Al", "count": 3, "place_Å": "1.62 0.94 1.47", "from_the_nearest_atom_with_the_most_spin_Å": 1.91, "neighbours": "3 N at 1.89 to 1.92 Å and 1 C at 1.91 Å", "spin_on_each_atom": {"HSE06": 0.01, "DD-PBE0": 0.01, "r²SCAN": 0.006, "PBEsol": 0.011, "PBEsol on the mesh": 0.011}, "spin_in_its_sphere_in_HSE06": {"s": -0.003, "p": -0.003, "d": 0.006}, "isotropic_a_MHz": {"HSE06": -29.2, "DD-PBE0": -28.9, "r²SCAN": -31.8, "PBEsol": -24.2, "PBEsol on the mesh": -24.6}, "axial_b_MHz": {"HSE06": 1.88, "DD-PBE0": 1.88, "r²SCAN": 1.63, "PBEsol": 1.68, "PBEsol on the mesh": 1.69}, "principal_values_in_HSE06_MHz": [-31.5, -30.6, -25.4], "axis_of_b_in_HSE06": "0.82 0.47 -0.33", "quadrupole_coupling_eQVzz/h_MHz": {"HSE06": -7.15, "DD-PBE0": -7.16, "r²SCAN": -7.15, "PBEsol": -7.1, "PBEsol on the mesh": -7.04}, "η_in_HSE06": 0.64}, {"nucleus": "¹⁴N", "count": 3, "place_Å": "1.58 0.91 3.39", "from_the_nearest_atom_with_the_most_spin_Å": 2.94, "neighbours": "4 Al at 1.88 to 1.92 Å", "spin_on_each_atom": {"HSE06": 0.039, "DD-PBE0": 0.039, "r²SCAN": 0.041, "PBEsol": 0.046, "PBEsol on the mesh": 0.046}, "spin_in_its_sphere_in_HSE06": {"s": 0.003, "p": 0.027}, "isotropic_a_MHz": {"HSE06": 6.81, "DD-PBE0": 6.76, "r²SCAN": 7.78, "PBEsol": 5.47, "PBEsol on the mesh": 5.63}, "core's_part_of_a_in_HSE06_MHz": -1.94, "axial_b_MHz": {"HSE06": 2.14, "DD-PBE0": 2.15, "r²SCAN": 2.31, "PBEsol": 2.4, "PBEsol on the mesh": 2.4}, "principal_values_in_HSE06_MHz": [11.1, 4.7, 4.64], "axis_of_b_in_HSE06": "0.54 0.31 0.78", "quadrupole_coupling_eQVzz/h_MHz": {"HSE06": 0.12, "DD-PBE0": 0.12, "r²SCAN": 0.11, "PBEsol": 0.09, "PBEsol on the mesh": 0.09}, "η_in_HSE06": 0.07}, {"nucleus": "¹⁴N", "count": 3, "place_Å": "-1.67 0.97 -1.64", "from_the_nearest_atom_with_the_most_spin_Å": 3.34, "neighbours": "3 Al at 1.84 to 1.86 Å and 1 Mg at 2.01 Å", "spin_on_each_atom": {"HSE06": 0.022, "DD-PBE0": 0.023, "r²SCAN": 0.025, "PBEsol": 0.029, "PBEsol on the mesh": 0.029}, "spin_in_its_sphere_in_HSE06": {"s": 0.001, "p": 0.016}, "isotropic_a_MHz": {"HSE06": 3.13, "DD-PBE0": 3.09, "r²SCAN": 3.59, "PBEsol": 2.46, "PBEsol on the mesh": 2.44}, "core's_part_of_a_in_HSE06_MHz": -1.16, "axial_b_MHz": {"HSE06": 1.31, "DD-PBE0": 1.31, "r²SCAN": 1.41, "PBEsol": 1.56, "PBEsol on the mesh": 1.54}, "principal_values_in_HSE06_MHz": [5.74, 1.83, 1.82], "axis_of_b_in_HSE06": "0.58 -0.33 0.74", "quadrupole_coupling_eQVzz/h_MHz": {"HSE06": -0.55, "DD-PBE0": -0.55, "r²SCAN": -0.54, "PBEsol": -0.48, "PBEsol on the mesh": -0.47}, "η_in_HSE06": 0.4}, {"nucleus": "²⁷Al", "count": 1, "place_Å": "0.00 0.00 3.91", "from_the_nearest_atom_with_the_most_spin_Å": 2.82, "neighbours": "4 N at 1.90 to 1.93 Å", "spin_on_each_atom": {"HSE06": 0.005, "DD-PBE0": 0.005, "r²SCAN": 0.004, "PBEsol": 0.006, "PBEsol on the mesh": 0.006}, "spin_in_its_sphere_in_HSE06": {"p": -0.002, "d": 0.001}, "isotropic_a_MHz": {"HSE06": -3.31, "DD-PBE0": -3.13, "r²SCAN": -3.29, "PBEsol": 2.31, "PBEsol on the mesh": 2.51}, "axial_b_MHz": {"HSE06": 0.5, "DD-PBE0": 0.5, "r²SCAN": 0.4, "PBEsol": 0.6, "PBEsol on the mesh": 0.59}, "principal_values_in_HSE06_MHz": [-3.82, -3.82, -2.31], "axis_of_b_in_HSE06": "0.00 0.00 1.00", "quadrupole_coupling_eQVzz/h_MHz": {"HSE06": 4.02, "DD-PBE0": 4.03, "r²SCAN": 3.95, "PBEsol": 3.89, "PBEsol on the mesh": 3.87}, "η_in_HSE06": 0.0}, {"nucleus": "²⁷Al", "count": 3, "place_Å": "-1.57 0.91 -3.49", "from_the_nearest_atom_with_the_most_spin_Å": 4.92, "neighbours": "4 N at 1.86 to 1.91 Å", "spin_on_each_atom": {"HSE06": 0.002, "DD-PBE0": 0.002, "r²SCAN": 0.002, "PBEsol": 0.002, "PBEsol on the mesh": 0.002}, "spin_in_its_sphere_in_HSE06": {"p": 0.001}, "isotropic_a_MHz": {"HSE06": 1.76, "DD-PBE0": 1.82, "r²SCAN": 2.14, "PBEsol": 2.11, "PBEsol on the mesh": 2.48}, "axial_b_MHz": {"HSE06": 0.46, "DD-PBE0": 0.46, "r²SCAN": 0.51, "PBEsol": 0.59, "PBEsol on the mesh": 0.57}, "principal_values_in_HSE06_MHz": [2.67, 1.4, 1.19], "axis_of_b_in_HSE06": "-0.11 0.06 0.99", "quadrupole_coupling_eQVzz/h_MHz": {"HSE06": -1.97, "DD-PBE0": -1.97, "r²SCAN": -1.84, "PBEsol": -1.82, "PBEsol on the mesh": -1.87}, "η_in_HSE06": 0.31}, {"nucleus": "²⁷Al", "count": 6, "place_Å": "-1.56 2.70 3.96", "from_the_nearest_atom_with_the_most_spin_Å": 4.25, "neighbours": "4 N at 1.88 to 1.90 Å", "spin_on_each_atom": {"HSE06": 0.002, "DD-PBE0": 0.002, "r²SCAN": 0.002, "PBEsol": 0.003, "PBEsol on the mesh": 0.003}, "spin_in_its_sphere_in_HSE06": {"p": 0.001}, "isotropic_a_MHz": {"HSE06": 0.76, "DD-PBE0": 0.81, "r²SCAN": 0.94, "PBEsol": 1.11, "PBEsol on the mesh": 1.01}, "axial_b_MHz": {"HSE06": 0.42, "DD-PBE0": 0.42, "r²SCAN": 0.45, "PBEsol": 0.51, "PBEsol on the mesh": 0.51}, "principal_values_in_HSE06_MHz": [1.6, 0.53, 0.16], "axis_of_b_in_HSE06": "0.16 0.96 0.22", "quadrupole_coupling_eQVzz/h_MHz": {"HSE06": 1.84, "DD-PBE0": 1.84, "r²SCAN": 1.81, "PBEsol": 1.78, "PBEsol on the mesh": 1.75}, "η_in_HSE06": 0.63}], "agreement_between_methods": {"about": "Each is against HSE06. The overlap is 1 − Σ|s − s′|/Σ(|s| + |s′|) over all atoms, and is 1 where their spins are the same. The counts and the mean are over the shells above that have a principal value of 5 MHz or more in HSE06, and the mean is of the changes' sizes, in the principal value whose axis lies nearest to that of HSE06's largest. DD-PBE0 has nearly HSE06's share of exact exchange in this host, so their agreement is little test.", "DD-PBE0": {"overlap_of_the_atoms'_spins": 1.0, "shells_with_the_same_sign_of_a": "5 of 5", "same_strongest_shell": true, "mean_change_in_the_largest_principal_value_percent": 1}, "r²SCAN": {"overlap_of_the_atoms'_spins": 0.98, "shells_with_the_same_sign_of_a": "5 of 5", "same_strongest_shell": true, "mean_change_in_the_largest_principal_value_percent": 14}, "PBEsol": {"overlap_of_the_atoms'_spins": 0.93, "shells_with_the_same_sign_of_a": "5 of 5", "same_strongest_shell": true, "mean_change_in_the_largest_principal_value_percent": 11}}, "host_crystal": {"space_group": "P6_3mc", "primitive_cell_Å": ["3.1071 0.0000 0.0000", "-1.5536 2.6908 0.0000", "0.0000 0.0000 4.9789"], "supercell_matrix": [[-4, 0, 0], [1, -2, 2], [2, 5, 0]], "nearest_image_Å": 12.4}, "run_times": ["a rough start in PBEsol or PBEsol+U, an HSE06 relaxation, and the couplings in HSE06 and then in the three other methods, and in PBEsol on a mesh, in VASP (160 atoms): 4,486 s on 16 vCPUs (AMD EPYC)."]}